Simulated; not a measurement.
{"formula": "BaFeAm2S5", "space_group": "I4/mcm", "property": "magnetic ground state among collinear orders", "method": {"name": "r²SCAN", "program": "dft", "known_error": "On compounds of Ce, Yb and the actinides in our tests, it told rightly whether a magnet has a net moment or is an antiferromagnet in 29 of 41, and gave moments to 30 of 43 that have no magnetic order."}, "notes": ["The moments are spins alone, and a site's is that within a sphere whose radius is about 0.4 of its atom's shortest bond.", "A label such as S1 counts that element's sites, in the structure's order.", "The values with spin–orbit coupling rest on a further run, with no atom moved and the spins started along c. All the others leave it out.", "The polarisation is averaged over about 0.1 eV.", "Nearly all the compounds of Am from which the hull is built are copies of like elements' compounds, so a missing competing phase is likelier than usual.", "A partly filled 5f shell has several states in r²SCAN, and a calculation can end in one that is up to 0.1 eV per atom above the lowest, with another gap and another ranking of the magnetic orders. In our tests against measurement, r²SCAN bound trivalent americium too weakly, by about 0.8 eV for each Am atom, and tetravalent by 0.4. So it can make americium divalent where it really isn't.", "The moments on americium are the spins alone, without the orbital moment. In trivalent americium, the usual kind, the orbital moment cancels the spin, so americium may really have no moment.", "The fillings of the 5f orbitals in these states weren't compared, so some of the difference between them may not be a coupling of the spins.", "Without a U, r²SCAN can turn an insulating sulfide or selenide with moments into a metal, as r²SCAN did GaV₄S₈ in our tests, though most such metals had no gap in HSE06 either.", "r²SCAN can give a metal moments that are too large, or that the real one lacks, and can choose the wrong order."], "caution": "Some of these results are doubtful; see the notes after them.", "structure": {"cell": {"a": 7.852, "c": 13.4}, "sites": [["Ba", "4a", 0, 0, 0.25], ["Fe", "4b", 0, 0.5, 0.25], ["Am", "8h", 0.1625, 0.6625, 0], ["S", "4c", 0, 0, 0], ["S", "16l", 0.1504, 0.6504, 0.3618]], "relaxed_in": "r²SCAN", "starting_structure": "a guess, made by putting other elements into another crystal's structure, with its cell estimated from like compounds, by learned potentials and a fit to DFT's volumes"}, "values": {"magnetic_order": "ferrimagnetic", "kind_of_order_is_decided_in_this_method": true, "net_moment_μB_per_formula_unit": 8.0, "magnetisation_T": 0.45, "site_moments_μB": {"Fe": -3.44, "Am": 6.02, "S1": -0.17, "S2": -0.16}, "spin_polarisation_at_fermi_level_percent": 100, "whole_band_gap_of_the_insulating_spin_eV": 2.8, "with_spin_orbit": {"sizes_of_spin_moments_μB": {"Fe": 3.42, "Am": 5.8, "S": 0.15}, "net_spin_moment_μB_per_formula_unit": 7.7}, "without_it_on_the_same_k_points": {"sizes_of_spin_moments_μB": {"Fe": 3.44, "Am": 6.02, "S": 0.16}, "net_spin_moment_μB_per_formula_unit": 8.0}, "list_of_orders": [{"order": "the ground state's order (spins opposed in none of the Am–Am pairs at 3.63 Å, all of the Am–Fe pairs at 3.84 Å, all at 5.06 Å, none of the Fe–Fe pairs at 5.57 Å and none of the Am–Am pairs at 5.90 Å)", "energy_meV_per_magnetic_atom": -100}, {"order": "spins opposed in none of the Am–Am pairs at 3.63 Å, half of the Am–Fe pairs at 3.84 Å, all at 5.06 Å, half of the Fe–Fe pairs at 5.57 Å and all of the Am–Am pairs at 5.90 Å", "energy_meV_per_magnetic_atom": -68}, {"order": "spins opposed in none of the Am–Am pairs at 3.63 Å, half of the Am–Fe pairs at 3.84 Å, half at 5.06 Å, none of the Fe–Fe pairs at 5.57 Å and none of the Am–Am pairs at 5.90 Å", "energy_meV_per_magnetic_atom": -68}, {"order": "parallel spins", "energy_meV_per_magnetic_atom": 0}]}, "ground_state": {"method": "r²SCAN", "program": "dft", "energy_above_hull_meV_per_atom": 8}, "notes_on_the_results": {"notes": ["By their coarse meshes of k-points, the list's energies can be several meV off.", "Spins are parallel out to 3.61 Å, and opposed in all of the Am–Fe pairs at 3.81 Å and in none of the Am–Am pairs at 4.16 Å. The pairs that S bridges at over 140° are Am–S–Fe at 5.03 Å (180°), all opposed; and Am–S–Am at 5.88 Å (180°), all parallel.", "This is the lowest state found from 19 collinear starts. The list's distances and energies, per Fe or Am atom, are from rougher runs with fewer k-points, on the structure relaxed from parallel spins. With the two compared states relaxed and with the full k-points, this state lies 107 meV per Fe or Am atom below parallel spins. The list leaves out further states, from −67 up.", "It is a half-metal, with its gap in the minority spin. r²SCAN puts the filled 5f levels of americium too high and the empty ones too low, which can close a gap, and then makes its magnetic order and spin polarisation unreliable."]}}